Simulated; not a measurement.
{"formula": "ZnFe2Cl8", "space_group": "C2/m", "property": "relaxed structure and formation energy", "method": {"name": "r²SCAN+U+rVV10 (U = 2.5 eV on Fe)", "program": "dft", "known_error": "On oxides and halides with a U in our tests, it missed measured formation enthalpies by 0.03 eV per atom and volumes by 2% on average. Its competing phases and elements may have used any of our builds. Put on one zero, their energies agreed within 0.13 meV per atom in nine of ten, but about one magnetic run in fifty ended in another state."}, "notes": ["A learned potential took the relaxation's first steps, and DFT finished it. No distortion of lower symmetry was looked for, except any that an order of spins or orbitals brings, so the crystal may be unstable against one.", "The hull is built from a list of measured and predicted phases of these elements, in the same method. Most of those were relaxed by a learned potential and then loosely by DFT, which in a few left the potential's cell as it was.", "The energies of the metals with a U, and of O₂, F₂ and Cl₂, each have a shift that is fitted to measured formation enthalpies.", "A label such as Cl1 counts that element's sites, in the structure's order.", "The formation energy is relative to hcp Zn, Fe's fitted energy and Cl₂'s fitted energy.", "Our list of phases has no other structure of this formula, so none was compared.", "In our tests on five chlorides and bromides, the gap in r²SCAN with a U was up to 1.5 eV too narrow.", "r²SCAN+U+rVV10 can choose the wrong magnetic order, or give one to a crystal that really has none."], "caution": "Some of these results are doubtful; see the notes after them.", "values": {"formation_energy_eV_per_atom": -1.062, "energy_above_hull_meV_per_atom": 72, "band_gap_eV": 2.56, "gap_is_direct": false, "least_direct_gap_eV": 2.6, "density_g_per_cm3": 2.75, "volume_Å3_per_atom": 25.25, "magnetic_order": "antiferromagnetic", "kind_of_order_is_decided_in_this_method": true, "net_moment_μB_per_formula_unit": 0.0, "dimensions_of_bonding": 1, "is_polar": false, "nearest_neighbours_Å": {"Fe–Cl": 2.15, "Zn–Cl": 2.45}, "neighbours": {"Zn": "6 Cl (4 at 2.45 and 2 at 2.51 Å) [ZnCl₆ octahedron]", "Fe": "4 Cl (1 at 2.15, 1 at 2.22 and 2 at 2.25 Å) [FeCl₄ tetrahedron, angles 97 to 113°]", "Cl1": "1 Fe at 2.22 Å and 1 Zn at 2.51 Å (Fe–Cl–Zn 125°)", "Cl2": "1 Fe at 2.15 Å", "Cl3": "1 Fe at 2.25 Å and 1 Zn at 2.45 Å (Fe–Cl–Zn 87°)"}, "shortest_distances_of_other_pairs_Å": {"Zn–Fe": 3.22}, "lowest_mixture_of_other_formulas": [{"formula": "FeCl3", "space_group": "R-3", "share_of_atoms": 0.727, "formation_energy_eV_per_atom": -1.054, "structure_is_from": "the Materials Project"}, {"formula": "ZnCl2", "space_group": "P4_2/nmc", "share_of_atoms": 0.273, "formation_energy_eV_per_atom": -1.349, "structure_is_from": "the Materials Project"}], "energy_above_that_mixture_meV_per_atom": 72}, "structure": {"cell": {"a": 12.719, "b": 7.35, "c": 5.948, "beta": 92.54}, "sites": [["Zn", "2a", 0, 0, 0], ["Fe", "4i", 0.1729, 0, 0.6196], ["Cl", "4i", 0.166, 0, 0.2454], ["Cl", "4i", 0.3359, 0, 0.7293], ["Cl", "8j", 0.0813, 0.2297, 0.7662]], "relaxed_in": "r²SCAN+U+rVV10 (U = 2.5 eV on Fe)", "before_relaxation": {"source": "a calculated one from the Alexandria database", "space_group": "C2/m", "cell": {"a": 11.893, "b": 9.635, "c": 6.066, "beta": 94.08}, "sites": [["Zn", "2a", 0, 0, 0], ["Fe", "4i", 0.1902, 0, 0.6394], ["Cl", "4i", 0.1762, 0, 0.2715], ["Cl", "4i", 0.3656, 0, 0.7469], ["Cl", "8j", 0.0944, 0.1769, 0.7821]]}}, "notes_on_the_results": {"notes": ["The crystal's relaxation moved far from the starting structure.", "Through its 6 Cl, Zn shares edges with 2 Fe, and corners with 2 Fe. Through its 4 Cl, Fe shares an edge with 1 Zn, and a corner with 1 Zn.", "The strongest bonds, judged by their lengths, form chains, and the shortest contact between those is Cl–Cl at 3.68 Å.", "Occupations of the d shells' natural orbitals, out of 1 for each spin, with U = 2.5 eV on Fe: Fe, majority 1.00 × 4, 0.99 and minority 0.26 × 2, 0.23, 0.14, 0.10.", "The band gap is indirect, from Γ to a point near k = (0.07, 0.53, 0.49). The least direct gap lies at the zone-boundary point k = (0, 0, 0.5). Here k is in the reciprocal axes of the conventional cell."]}, "run_times": {"relaxation_and_ground_state": ["The learned potential PET-OMat, first guess at the structure, which DFT may not use (11 atoms): 9 s on 4 vCPUs (AMD EPYC).", "r²SCAN+U+rVV10 single point, 8 runs (11 atoms): from 9 s (32 k-points, spin-polarised, light settings) to 25 s (30 k-points, spin-polarised, light settings) on 4 vCPUs (Intel Xeon), summing to 2.6 min.", "r²SCAN+U+rVV10 single point, 16 runs (spin-polarised, light settings): from 4 s (22 atoms, 16 k-points) to 16 s (22 atoms, 45 k-points) on 16 vCPUs, summing to 2.6 min.", "r²SCAN+U+rVV10 relaxation, 4 runs (11 atoms, spin-polarised): from 5 s (30 k-points, 2 steps) to 30 s (30 k-points, 10 steps) on 16 vCPUs, summing to 67 s.", "r²SCAN+U+rVV10 single point with band energies, 3 runs (11 atoms, 150 k-points, spin-polarised): from 11 s (bands at 35 k-points) to 37 s (bands at 78 k-points) on 16 vCPUs, summing to 64 s.", "Together these used 87 vCPU-minutes."]}}